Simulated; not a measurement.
{"formula": "CuP2", "space_group": "P2_1/c", "property": "relaxed structure and ground state", "method": {"name": "r²SCAN", "program": "VASP 6.6.1", "in_general": "The crystal is relaxed with density functional theory in VASP, a plane-wave PAW code, using r²SCAN, a meta-GGA functional, with spin. DFT starts from a learned potential's guess (PET-MAD or PET-OMat) where that lies near the starting structure, and from the starting structure too where the guess goes far. A few collinear magnetic orders are tried wherever a moment survives, and the relaxation keeps the starting symmetry unless such an order lowers it. All this is at 0 K, for perfectly ordered crystals, without zero-point energy, spin–orbit coupling, a Hubbard U or long-range dispersion forces. VASP gives the energies, forces and stresses, and our own optimiser moves the atoms and the cell, with the stress corrected for the finite cutoff."}, "structure": {"cell": {"a": 5.764, "b": 4.792, "c": 7.505, "beta": 112.48}, "sites": [["Cu", "4e", 0.1459, 0.0401, 0.4202], ["P", "4e", 0.2449, 0.7202, 0.6998], ["P", "4e", 0.4072, 0.1161, 0.0808]], "relaxed_in": "r²SCAN", "starting_structure": "a measured one from the Crystallography Open Database", "before_relaxation": {"space_group": "P2_1/c", "cell": {"a": 5.802, "b": 4.807, "c": 7.525, "beta": 112.68}, "sites": [["Cu", "4e", 0.1435, 0.0395, 0.4158], ["P", "4e", 0.2493, 0.7212, 0.6989], ["P", "4e", 0.4066, 0.1147, 0.0805]]}}, "values": {"volume_Å3_per_atom": 15.96, "density_g_per_cm3": 4.35, "formation_energy_eV_per_atom": -0.169, "cohesive_energy_eV_per_atom": 3.73, "band_gap_eV": 1.01, "least_direct_gap_eV": 1.02, "magnetic_order": "none"}, "measured": ["Measured at an unlisted temperature: a = 5.802 Å, b = 4.807 Å, c = 7.525 Å and β = 112.68° (Acta Chemica Scandinavica 19, 229, 1965; COD 1541349). The relaxed volume is 1.1% smaller. In the measured cell, the relaxed fractional coordinates put every atom within 0.04 Å of its measured place."], "notes_on_the_results": {"notes": ["Relaxed CuP₂: space group P2_1/c, 12 atoms in the primitive cell, 15.96 Å³ per atom, 4.35 g/cm³", "Neighbours: Cu has 4 P at 2.25 to 2.48 Å and 1 Cu at 2.44 Å [CuP₄, with angles of 96 to 120°; 1 more P at 3.28 Å]. P1 has 2 P at 2.20 and 2.22 Å and 3 Cu (1 at 2.31, 1 at 2.38 and 1 at 2.48 Å). P2 has 3 P (2 at 2.20 and 1 at 2.22 Å) and 1 Cu at 2.25 Å.", "Formation energy: −0.169 eV per atom, from fcc Cu (space group Fm-3m) and black P (space group Cmce; measured enthalpies start from red P or else from white P, which lies higher).", "Magnetism: no moments survive from a start with parallel spins.", "Band gap (r²SCAN): 1.01 eV, indirect, from a point near k = (0.02, 0, −0.22) to a point near k = (0.07, 0, 0.19). At their nearest, the two edges' k-points lie 0.10 Å⁻¹ apart. The least direct gap is 1.02 eV, at a point near k = (0, 0, 0.19). Here k is in the reciprocal axes of the conventional cell."]}, "run_times": {"this_calculation": ["VASP, r²SCAN single point (12 atoms, 24 k-points, spin-polarised, light settings): 64 s on 4 vCPUs (AMD EPYC).", "VASP, r²SCAN single point (12 atoms, 120 k-points): 76 s on 16 vCPUs (AMD EPYC).", "The learned potential PET-OMat, finite-difference Hessian to precondition DFT's relaxation, 2 runs (12 atoms): 9 to 11 s each on 4 vCPUs.", "VASP, r²SCAN relaxation, 2 runs (12 atoms): 68 s (24 k-points, 3 steps) and 90 s (120 k-points, 2 steps) on 16 vCPUs (AMD EPYC).", "VASP, r²SCAN single point with band energies (12 atoms, 48 k-points, bands at 208 k-points): 2.2 min on 16 vCPUs (AMD EPYC).", "Together these used 1.7 vCPU-hours."]}}